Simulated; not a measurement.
{"formula": "SrVHTeO6", "space_group": "P2_1/c", "property": "band gap under pressure", "method": {"name": "r²SCAN, from cells of slightly less and more volume with the shape and atoms relaxed, at 0 K", "program": "dft", "known_error": "In our tests of r²SCAN on nine mostly stiff crystals without moments, the gap's dE/d ln V was on average 1.0 eV from the measured one and its dE/dP 7 meV per GPa, though a soft crystal's error per GPa can be many times that."}, "notes": ["The slopes leave out spin–orbit coupling, which can change them.", "The remaining notes are on the crystal's structure and ground state.", "In our tests on thirteen oxides of pentavalent V, the gap in r²SCAN was from 13% narrower than the measured one to 30% wider, and more often wider."], "structure": {"cell": {"a": 7.011, "b": 6.848, "c": 12.049, "beta": 101.08}, "sites": [["Sr", "4e", 0.0958, 0.0201, 0.3377], ["V", "4e", 0.3429, 0.1605, 0.6407], ["H", "4e", 0.0844, 0.5409, 0.4075], ["Te", "4e", 0.3055, 0.6592, 0.5784], ["O", "4e", 0.0855, 0.6377, 0.641], ["O", "4e", 0.1648, 0.661, 0.4224], ["O", "4e", 0.2109, 0.1922, 0.7399], ["O", "4e", 0.22, 0.5178, 0.0516], ["O", "4e", 0.3487, 0.1239, 0.0591], ["O", "4e", 0.4371, 0.5751, 0.8024]], "relaxed_in": "r²SCAN", "starting_structure": "a calculated one from the Materials Cloud three-dimensional crystals database, as copied in the data set Massive Atomic Diversity"}, "values": {"gap_slope_with_pressure_meV_per_GPa": -26.5, "gap_slope_with_log_volume_eV": 1.19, "least_direct_gap_slope_with_log_volume_eV": 1.15, "hydrostatic_bulk_modulus_GPa": 45.0}, "ground_state": {"method": "r²SCAN", "program": "dft", "energy_above_hull_meV_per_atom": 0, "band_gap_eV": 3.66, "band_gap_with_spin_orbit_eV": 3.65, "magnetic_order": "none"}, "notes_on_the_results": {"notes": ["With 2% less and more volume (steps of 0.02 in ln V), and the shape and atoms relaxed, the pressure changes by +0.95 and −0.85 GPa, which is a bulk modulus of 45.0 GPa. Each 1% of volume changes a by 0.29%, b by 0.11% and c by 0.58%, and the angles too.", "The r²SCAN gap changes by −25 meV when squeezed and by +22 meV when stretched, so dE/d ln V is 1.19 eV and dE/dP is −26.5 meV per GPa.", "The least direct gap changes by −25 meV when squeezed and by +21 meV when stretched, so its dE/d ln V is 1.15 eV and its dE/dP is −25.4 meV per GPa."]}, "run_times": {"this_property": ["r²SCAN relaxation in a fixed cell, 9 runs (40 atoms, 72 k-points): from 35 s (5 steps) to 1.7 min (10 steps) on 16 vCPUs (AMD EPYC), summing to 9.7 min.", "r²SCAN single point with band energies, 3 runs (40 atoms, bands at 42 k-points): from 24 s to 25 s (both of those: 18 k-points) on 16 vCPUs (AMD EPYC), summing to 74 s.", "Together these used 2.9 vCPU-hours."]}}